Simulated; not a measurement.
{"formula": "C16H12N2O8", "space_group": "P-1", "property": "point defect", "of": {"defect": "C vacancy", "site": ["C", "2i", 0.3068, 0.1416, 0.0555]}, "method": {"name": "HSE06 supercell at one k-point, with the atoms held where r²SCAN+rVV10 left them after a search in PBEsol, and corrected for its size", "program": "VASP 6.6.1, with our DFT code for the band gap and the permittivities, and pydefect 0.10.1 for the correction"}, "notes": ["VASP then ran HSE06 on one of the defect's structures and on the perfect cell, with the atoms held. Those are the states that were stable in r²SCAN or might become so, and the hybrid hasn't tested any other charge. The valence-band top is the perfect cell's highest level, moved by r²SCAN's step from its k-point to the true top, and the gap of 3.2 eV is HSE06's by our DFT code.", "Only the nearest neighbours are listed, so longer bonds may be left out.", "The remaining notes are on the crystal's structure and ground state.", "In a crystal of molecules, the gap in r²SCAN+rVV10 was typically 35 to 45% narrower than by G₀W₀ in our tests."], "caution": "Some of these results are doubtful; see the notes after them.", "structure": {"cell": {"a": 8.009, "b": 9.905, "c": 10.643, "alpha": 109.5, "beta": 95.32, "gamma": 111.68}, "sites": [["C", "2i", 0.0116, 0.2828, 0.444], ["C", "2i", 0.0396, 0.1712, 0.6302], ["C", "2i", 0.0665, 0.7506, 0.7943], ["C", "2i", 0.0426, 0.8982, 0.2849], ["C", "2i", 0.0543, 0.7821, 0.4536], ["C", "2i", 0.1078, 0.7974, 0.6879], ["C", "2i", 0.0997, 0.3767, 0.2259], ["C", "2i", 0.139, 0.4185, 0.1068], ["C", "2i", 0.1739, 0.4163, 0.4631], ["C", "2i", 0.2208, 0.4602, 0.3558], ["C", "2i", 0.2228, 0.922, 0.2784], ["C", "2i", 0.2365, 0.8097, 0.4455], ["C", "2i", 0.3068, 0.1416, 0.0555], ["C", "2i", 0.3188, 0.875, 0.3579], ["C", "2i", 0.3169, 0.9986, 0.1908], ["C", "2i", 0.343, 0.5871, 0.0243], ["H", "2i", 0.0346, 0.0654, 0.7749], ["H", "2i", 0.1632, 0.8132, 0.8945], ["H", "2i", 0.2358, 0.8995, 0.7074], ["H", "2i", 0.198, 0.155, -0.0012], ["H", "2i", 0.2393, 0.6222, 0.9903], ["H", "2i", 0.3157, 0.7778, 0.5093], ["H", "2i", 0.3504, 0.5604, 0.3751], ["H", "2i", 0.3689, 0.0774, 0.9861], ["H", "2i", 0.343, 0.4882, 0.9393], ["H", "2i", 0.4144, 0.2565, 0.1268], ["H", "2i", 0.4579, 0.8895, 0.3511], ["H", "2i", 0.4789, 0.686, 0.0662], ["O", "2i", 0.0338, 0.3457, 0.993], ["O", "2i", 0.2169, 0.0548, 0.1336], ["O", "2i", 0.2496, 0.5005, 0.6999], ["O", "2i", 0.3112, 0.172, 0.7237], ["O", "2i", 0.2967, 0.2162, 0.5384], ["O", "2i", 0.3016, 0.5416, 0.1375], ["O", "2i", 0.4467, 0.6262, 0.6071], ["O", "2i", 0.4685, 0.0099, 0.1737], ["N", "2i", 0.2288, 0.1885, 0.6306], ["N", "2i", 0.2994, 0.5207, 0.5994]], "relaxed_in": "r²SCAN+rVV10", "starting_structure": "a measured one from the Crystallography Open Database"}, "values": {"host_band_gap_eV": 3.24, "stable_charges": [0], "transition_levels": []}, "ground_state": {"method": "r²SCAN+rVV10", "program": "our DFT code", "energy_above_hull_meV_per_atom": 406, "magnetic_order": "none"}, "notes_on_the_results": {"notes": ["Charges from +2 to −2 were calculated, in a supercell of 152 atoms whose images lie 10.2 Å apart. There, at one mean-value k-point, away from Γ, VASP relaxed 15 defect structures with PBEsol, and then, with r²SCAN+rVV10, the best at each charge that the defect held. A relaxation stops, often at its first step in the second functional, once it is predicted to gain under 4 meV more in the first or 8 meV in the second, and that gain is counted. One that runs out of steps may have up to 50 meV left. The size correction (after Kumagai and Oba) uses a static permittivity of 2.9 to 4.4 by axis. Of two sites it is on the one that is lowest at a charge of 0, by 1.04 eV in PBEsol. Its other charges were started only there, and on another site its levels may differ. Of the 16 sites that C has, only three were calculated.", "The defect is neutral at every Fermi level, with no level found in the gap. No positive state was found to be stable in the gap. No negative state was found to be stable in the gap.", "Counting from the valence-band top, the study from r²SCAN+rVV10's energies, in the same gap, has no level in the gap.", "At a charge of 0, one H atom nearby moves 1.1 Å, into the empty site, and then has 1 O at 0.98 Å, while 2 other H atoms move 0.8 to 1.1 Å, and 4 atoms have between them formed 1 H–H bond of 0.75 Å and 1 H–O bond of 0.98 Å.", "It didn't settle on every site, so a lower one may have been missed.", "HSE06 often makes so wide a gap too narrow, by a few tenths of an eV or, in the widest, by over 2 eV, so levels may lie further from one edge or both than is given, and one just inside the true gap may be missed.", "The remaining notes are on the crystal's structure and ground state.", "Its volume ends 5% smaller than in the measured structure from which it began. The calculation leaves out thermal and zero-point expansion."], "on_the_method": {"known_error": "This sort of defect wasn't checked systematically, but donors' levels deeper than 0.1 eV were 0.3 eV from measured ones on average, and anion vacancies' 0.5 eV."}}, "run_times": {"this_property": ["Our DFT code, r²SCAN single point, 2 runs (76 atoms): 18 s (18 k-points) and 54 s (60 k-points) on 16 vCPUs (Intel Xeon).", "Our DFT code, r²SCAN single point with band energies, 3 runs (76 atoms): from 26 s (36 k-points, bands at 4 k-points) to 76 s (18 k-points, bands at 70 k-points) on 16 vCPUs (Intel Xeon), summing to 2.5 min.", "Our DFT code, HSE06 single point with band energies (76 atoms, 12 k-points, bands at 4 k-points): 7.5 min on 32 vCPUs (Intel Xeon).", "Our DFT code, r²SCAN DFPT Γ-point phonons, permittivity and Born charges with their ground state (76 atoms, 36 k-points, further k-points of its own for the field's response): 13 min on 16 vCPUs (Intel Xeon).", "pydefect, finite-size charge corrections, 10 runs: 2 to 4 s each on 4 vCPUs, summing to 22 s.", "Its runs, timed or not, include those on the perfect crystal, and the semilocal search for the defect's structures."]}}